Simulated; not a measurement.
{"material": "amorphous SiO₂/largely crystalline HfO₂ with an oxide layer of 50% Be and 50% Nb", "family": "dipole layers between amorphous silica and largely crystalline hafnia", "design": {"dopant": "Nb", "codopant": "Be", "share": 50}, "added_cations_1e14_per_cm2": {"Be": 3.63, "Nb": 3.63}, "method": "Learned potentials made this structure. NEP89 quenched the two films, and PET-MAD relaxed them, and then, with every mass set to 25 u, melted the middle of the stack at 5000 K, held it at 3200 K for 4.5 ps, cooled it to 1400 K in 9 ps and then to 100 K, and relaxed it. r²SCAN at 500 eV (PAW, Γ point, dipole correction) then relaxed it for up to 12 steps, towards 0.12 eV/Å. Atoms tagged 0 stayed where the potentials put them, and those tagged 2 moved as one body. The undoped stacks' and crystalline oxides' values were calculated beforehand in the DFT code, with the same PAW files. A threshold shift is the vacuum step of a blank, which is the same stack with a layer of HfO₂, less this stack's.", "check_against_measurements": "This method missed its check: for six elements, differences between mean shifts were 0.32 V off, where 0.25 was allowed and predicting no change gives 0.44. That supports a large change's direction, and not its size. The other quantities are unchecked. No measured shift was compared for Be. No measured shift was compared for Nb.", "limits": "There is no silicon channel, gate metal or fixed charge, and the layer was put at the interface by hand. The potentials have no explicit long-range electrostatics. PET-MAD's energies favour large dipoles more than r²SCAN's do, so it probably exaggerates differences between layers. The slab's free faces can set its gap. The melt's height is fixed by an assumed volume for each oxide, which the added thickness mostly repeats.", "note": "This is one small glass. Its step scatters from glass to glass by 0.6 to 1.2 V, depending on the layer, so only the mean of many is a prediction. A state's shares are as the DFT code divides it among the atoms, and another division would give other shares.", "zero_of_the_shifts": "The blank only adds HfO₂ to HfO₂, which should shift nothing, yet its vacuum step lies 0.26 ± 0.05 V from that of the stack with no layer, for an unknown cause. So the zero of these shifts is unsure by about that much, and those from the blank were mostly more negative than the measured ones. This layer's mean shift is negative from the blank and positive from the stack with no layer, so the calculation doesn't show which way it moves a threshold.", "threshold_shift_of_all_cells_V": {"mean": -0.103, "standard_error": 0.074, "cells": 126, "mean_from_the_stack_with_no_layer": 0.166}, "r2SCAN": {"vacuum_step_hafnia_less_silica_eV": -1.317, "slab_gap_eV": 3.242, "highest_filled_state_shares": {"Si": 0.0, "O": 0.95, "Hf": 0.05, "Be": 0.0, "Nb": 0.0}, "lowest_empty_state_shares": {"Si": 0.01, "O": 0.31, "Hf": 0.01, "Be": 0.0, "Nb": 0.67}, "threshold_shift_V": -0.825, "largest_force_left_eV_per_angstrom": 0.1, "dopants": {"Be": {"effective_coordination_number": 2.6, "oxygen_bond_angstrom": 1.506, "share_of_its_oxygens_on_Si": 0.5, "share_of_its_oxygens_on_Hf": 0.5}, "Nb": {"effective_coordination_number": 5.22, "oxygen_bond_angstrom": 1.948, "share_of_its_oxygens_on_Si": 0.5, "share_of_its_oxygens_on_Hf": 0.33}}, "Si_O_Si_bridges": 40, "oxygens_on_one_Si": 16, "O_O_bonds": 0}, "structure_from_the_learned_potentials": {"cell_angstrom": [10.5, 10.5, 29.0], "elements": "Si Si O O O Si O Si Si O O Si O O Si O O O O O O Si O O Si Si Si Si O O O Si O O O O Si O Si O O O O O Si O O O Si O O Si O Si O O Si O O O Si O Si O O O O O Si O Si O Hf O Hf O O O O O O O O O Hf Hf Hf Hf O O O O O O O Hf Hf Hf O O O O O Hf Hf O O O O Hf O Hf O O O Hf O Hf Hf O Hf O O Hf O O O O Hf Hf Hf O Hf O O O O O Hf O Hf O O O O O O Be Nb O O O O Nb Nb O O Be O O Be Nb O Be O O", "tags": "1101001110111000010010110100001001100010000000110111110001011111001110111111111111212121212221121122212222212222121221221212122121211121211112221111111111111111111111", "positions_angstrom": [[9.198, 1.052, 12.512], [6.128, 6.53, 10.393], [6.332, 1.3, 5.374], [5.469, 3.988, 12.756], [5.314, 8.679, 8.581], [4.929, 1.329, 6.228], [4.734, 1.682, 11.814], [3.224, 9.713, 13.724], [8.512, 9.727, 14.688], [9.841, 3.925, 7.101], [4.937, 1.871, 14.441], [5.773, 8.314, 13.909], [0.868, 3.818, 11.555], [1.359, 10.039, 5.621], [8.41, 9.022, 7.568], [3.289, 8.158, 5.801], [5.456, 6.79, 6.597], [8.81, 3.844, 11.982], [3.045, 9.826, 7.814], [9.927, 9.384, 7.139], [4.548, 6.171, 10.355], [8.284, 3.799, 7.563], [2.325, 1.882, 10.644], [9.364, 10.118, 13.339], [10.483, 0.13, 6.266], [8.477, 4.661, 10.618], [7.74, 1.018, 6.148], [6.879, 6.454, 7.292], [4.402, 2.863, 6.308], [0.426, 1.409, 7.136], [10.256, 1.357, 11.274], [3.821, 6.833, 6.58], [3.861, 0.31, 5.537], [3.063, 3.356, 13.434], [7.655, 1.227, 12.145], [8.003, 7.577, 6.963], [0.567, 2.962, 7.527], [3.082, 6.84, 8.058], [0.816, 2.451, 10.666], [7.867, 2.301, 7.135], [8.279, 9.181, 9.16], [9.19, 0.723, 5.395], [6.716, 6.516, 8.911], [3.444, 5.372, 5.954], [4.472, 10.071, 8.587], [1.948, 3.514, 6.953], [2.689, 0.12, 12.48], [3.865, 10.361, 10.076], [2.856, 9.693, 6.183], [3.09, 0.02, 15.111], [6.349, 0.1, 10.176], [3.407, 5.782, 9.242], [3.308, 7.488, 17.522], [2.359, 4.067, 14.737], [8.104, 3.951, 9.154], [0.556, 2.949, 9.145], [3.469, 4.04, 6.903], [5.756, 6.848, 17.602], [7.447, 10.14, 6.93], [4.964, 7.962, 15.295], [4.554, 2.728, 13.154], [5.852, 6.885, 13.141], [0.794, 5.365, 11.03], [9.812, 5.578, 10.352], [3.98, 4.497, 8.408], [5.157, 0.792, 7.761], [2.002, 5.565, 9.982], [6.468, 8.044, 10.88], [3.38, 0.836, 11.219], [7.414, 4.981, 6.867], [6.676, 9.131, 9.687], [7.12, 5.476, 11.167], [7.733, 6.21, 19.487], [2.307, 0.015, 19.817], [7.645, 1.131, 19.542], [5.813, 5.338, 15.34], [9.268, 9.166, 15.973], [4.057, 4.993, 17.76], [5.774, 7.943, 19.94], [8.301, 7.085, 17.735], [9.708, 2.096, 13.676], [0.604, 10.24, 17.922], [2.355, 9.532, 23.617], [5.765, 5.319, 19.811], [2.353, 2.848, 22.092], [2.274, 3.797, 18.306], [5.852, 8.097, 22.098], [9.394, 8.904, 18.016], [4.103, 6.693, 21.612], [5.929, 2.569, 19.88], [9.354, 9.528, 23.622], [7.602, 9.215, 21.805], [2.352, 1.472, 23.564], [9.328, 7.747, 19.948], [2.439, 5.344, 19.663], [4.105, 0.182, 23.189], [2.233, 9.132, 18.269], [9.503, 3.722, 18.163], [2.353, 6.722, 23.567], [0.603, 9.215, 21.802], [0.606, 6.694, 21.611], [7.269, 8.768, 14.245], [0.603, 3.965, 21.799], [5.853, 2.848, 22.092], [7.604, 0.181, 23.19], [2.351, 4.28, 23.618], [7.601, 6.695, 21.611], [9.318, 2.514, 19.945], [4.102, 1.444, 21.608], [7.604, 5.432, 23.191], [0.606, 1.443, 21.606], [9.353, 2.848, 22.092], [9.21, 3.514, 16.005], [5.854, 4.276, 23.621], [9.222, 10.423, 19.535], [4.103, 5.432, 23.193], [7.604, 1.444, 21.607], [3.959, 1.476, 16.173], [0.604, 5.431, 23.19], [9.354, 6.718, 23.565], [0.522, 1.087, 19.498], [4.104, 3.966, 21.804], [2.465, 7.893, 19.926], [9.353, 8.098, 22.096], [7.56, 4.497, 18.142], [4.106, 9.218, 21.8], [9.353, 1.468, 23.56], [8.207, 1.92, 17.748], [2.354, 8.098, 22.095], [4.022, 1.08, 19.54], [0.604, 0.182, 23.188], [9.438, 5.174, 19.71], [4.172, 6.568, 19.41], [5.915, 2.516, 16.68], [5.853, 9.526, 23.626], [2.613, 3.056, 16.022], [9.354, 4.278, 23.619], [2.338, 2.584, 19.982], [5.694, 3.863, 18.372], [5.844, 0.096, 19.684], [0.618, 6.4, 19.467], [5.854, 1.466, 23.559], [7.604, 3.966, 21.802], [5.85, 6.717, 23.567], [7.743, 0.61, 15.194], [0.784, 4.343, 14.41], [0.663, 2.461, 18.063], [6.978, 7.794, 17.435], [9.472, 3.944, 13.941], [0.625, 7.764, 18.013], [7.186, 9.252, 17.993], [4.801, 9.428, 13.266], [8.473, 5.612, 13.918], [4.345, 6.491, 16.269], [7.618, 2.296, 15.886], [3.961, 2.491, 18.099], [3.778, 10.485, 17.707], [6.193, 9.205, 19.169], [0.988, 6.374, 12.259], [7.436, 3.376, 14.326], [1.666, 7.345, 13.052], [6.602, 5.203, 13.697], [0.639, 4.969, 17.884], [6.408, 0.978, 11.385], [2.391, 8.344, 13.766], [3.054, 5.497, 15.165]]}, "structure_after_r2SCAN": {"cell_angstrom": [10.5, 10.5, 29.0], "elements": "Si Si O O O Si O Si Si O O Si O O Si O O O O O O Si O O Si Si Si Si O O O Si O O O O Si O Si O O O O O Si O O O Si O O Si O Si O O Si O O O Si O Si O O O O O Si O Si O Hf O Hf O O O O O O O O O Hf Hf Hf Hf O O O O O O O Hf Hf Hf O O O O O Hf Hf O O O O Hf O Hf O O O Hf O Hf Hf O Hf O O Hf O O O O Hf Hf Hf O Hf O O O O O Hf O Hf O O O O O O Be Nb O O O O Nb Nb O O Be O O Be Nb O Be O O", "tags": "1101001110111000010010110100001001100010000000110111110001011111001110111111111111212121212221121122212222212222121221221212122121211121211112221111111111111111111111", "positions_angstrom": [[9.22, 0.953, 12.37], [6.129, 6.572, 10.4], [6.332, 1.3, 5.374], [5.718, 3.783, 12.514], [5.314, 8.679, 8.581], [4.929, 1.329, 6.228], [4.785, 1.568, 11.696], [3.351, 9.57, 13.622], [8.644, 9.535, 14.463], [9.841, 3.925, 7.101], [5.11, 1.748, 14.277], [5.904, 8.138, 13.714], [0.781, 3.745, 11.581], [1.359, 10.039, 5.621], [8.41, 9.022, 7.568], [3.289, 8.158, 5.801], [5.456, 6.79, 6.597], [8.656, 3.792, 11.95], [3.045, 9.826, 7.814], [9.927, 9.384, 7.139], [4.551, 6.192, 10.349], [8.284, 3.799, 7.563], [2.342, 1.87, 10.664], [9.468, 10.003, 13.127], [10.483, 0.13, 6.266], [8.493, 4.634, 10.589], [7.74, 1.018, 6.148], [6.879, 6.454, 7.292], [4.402, 2.863, 6.308], [0.426, 1.409, 7.136], [10.26, 1.266, 11.128], [3.821, 6.833, 6.58], [3.861, 0.31, 5.537], [3.265, 3.298, 13.276], [7.671, 1.103, 12.039], [8.003, 7.577, 6.963], [0.567, 2.962, 7.527], [3.082, 6.84, 8.058], [0.818, 2.397, 10.636], [7.867, 2.301, 7.135], [8.279, 9.181, 9.16], [9.19, 0.723, 5.395], [6.716, 6.516, 8.911], [3.444, 5.372, 5.954], [4.472, 10.071, 8.587], [1.948, 3.514, 6.953], [2.746, 0.041, 12.462], [3.805, 10.276, 10.057], [2.856, 9.693, 6.183], [3.274, -0.145, 15.02], [6.295, 0.122, 10.042], [3.414, 5.779, 9.244], [3.733, 7.304, 17.403], [2.588, 3.937, 14.623], [8.104, 3.951, 9.154], [0.556, 2.949, 9.145], [3.469, 4.04, 6.903], [6.172, 6.454, 17.336], [7.447, 10.14, 6.93], [5.198, 7.801, 15.154], [4.731, 2.626, 13.009], [5.961, 6.717, 12.933], [0.8, 5.3, 11.025], [9.836, 5.535, 10.335], [3.98, 4.497, 8.408], [5.157, 0.792, 7.761], [2.025, 5.478, 9.994], [6.485, 8.088, 10.859], [3.379, 0.777, 11.191], [7.414, 4.981, 6.867], [6.668, 9.14, 9.641], [7.175, 5.525, 11.128], [7.982, 5.963, 19.235], [2.581, -0.258, 19.595], [7.92, 0.87, 19.311], [6.003, 5.176, 14.986], [9.461, 8.943, 15.699], [4.309, 4.763, 17.559], [6.019, 7.677, 19.684], [8.678, 6.767, 17.467], [9.786, 1.997, 13.517], [0.885, 9.987, 17.678], [2.607, 9.245, 23.384], [6.01, 5.066, 19.618], [2.604, 2.561, 21.858], [2.518, 3.553, 18.106], [6.104, 7.81, 21.864], [9.678, 8.643, 17.738], [4.355, 6.406, 21.378], [6.183, 2.292, 19.66], [9.606, 9.241, 23.389], [7.854, 8.928, 21.571], [2.604, 1.185, 23.331], [9.588, 7.488, 19.701], [2.678, 5.08, 19.459], [4.357, -0.104, 22.956], [2.524, 8.877, 18.05], [9.764, 3.48, 17.978], [2.605, 6.435, 23.334], [0.855, 8.928, 21.568], [0.858, 6.407, 21.377], [7.425, 8.578, 13.977], [0.855, 3.678, 21.566], [6.105, 2.562, 21.859], [7.856, -0.106, 22.957], [2.602, 3.993, 23.385], [7.853, 6.408, 21.378], [9.579, 2.24, 19.722], [4.354, 1.157, 21.375], [7.855, 5.145, 22.957], [0.857, 1.156, 21.373], [9.605, 2.561, 21.858], [9.449, 3.35, 15.836], [6.106, 3.99, 23.388], [9.475, 10.155, 19.264], [4.354, 5.145, 22.959], [7.856, 1.157, 21.374], [4.202, 1.296, 16.013], [0.856, 5.144, 22.956], [9.605, 6.432, 23.331], [0.797, 0.818, 19.256], [4.355, 3.679, 21.57], [2.678, 7.618, 19.714], [9.605, 7.811, 21.862], [7.814, 4.212, 17.956], [4.358, 8.931, 21.567], [9.605, 1.181, 23.327], [8.494, 1.662, 17.508], [2.606, 7.811, 21.861], [4.308, 0.808, 19.316], [0.856, -0.104, 22.954], [9.682, 4.921, 19.507], [4.396, 6.307, 19.214], [6.156, 2.291, 16.499], [6.104, 9.239, 23.393], [2.859, 2.885, 15.862], [9.606, 3.991, 23.386], [2.569, 2.3, 19.754], [5.937, 3.639, 18.2], [6.14, -0.186, 19.395], [0.859, 6.159, 19.234], [6.106, 1.179, 23.326], [7.856, 3.679, 21.568], [6.102, 6.43, 23.334], [7.859, 0.39, 15.006], [1.012, 4.196, 14.345], [0.917, 2.209, 17.835], [7.346, 7.444, 17.128], [9.693, 3.842, 13.903], [0.922, 7.511, 17.758], [7.458, 8.886, 17.713], [4.903, 9.258, 13.114], [8.732, 5.508, 13.82], [4.702, 6.235, 16.07], [7.836, 2.09, 15.699], [4.217, 2.266, 17.922], [4.072, 10.261, 17.513], [6.449, 8.912, 18.865], [0.989, 6.267, 12.278], [7.605, 3.282, 14.252], [1.712, 7.219, 13.062], [6.892, 5.037, 13.353], [0.886, 4.726, 17.68], [6.397, 0.941, 11.288], [2.516, 8.208, 13.692], [3.267, 5.358, 15.052]]}, "run_times": ["melt and quench of 2 cells with the learned potential PET-MAD, 64 runs (166 atoms): 3,505 to 8,430 s each on 4 vCPUs (AMD EPYC).", "r²SCAN relaxation, 128 runs (166 atoms): 115 to 928 s each on 16 vCPUs (AMD EPYC, Intel Xeon).", "HSE06 single point, 4 runs (166 atoms): 408 to 660 s each on 16 vCPUs (AMD EPYC, Intel Xeon)."]}